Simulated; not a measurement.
{"formula": "Cs2CoPd3F12", "space_group": "P-1", "property": "refractive index and optical absorption", "method": {"name": "r²SCAN+U by independent particles, moved to HSE06's gap, without excitons, local fields, phonons or spin–orbit coupling", "program": "dft", "known_error": "We have no test on magnets, and in our tests on 54 other crystals with direct gaps over 1.2 eV, it missed the refractive index measured below the gap by 3% on average."}, "notes": ["The onsets share the error of HSE06's gap. In our tests on 44 magnetic insulators of 3d metals, HSE06 missed the measured gap, mostly an edge of absorption, by 0.7 eV on average, and was usually too wide.", "Coordinates of k are in the reciprocal axes of the conventional cell.", "The remaining notes are on the crystal's structure and ground state.", "The crystal's structure is within 0.1 Å of space group C2/m.", "r²SCAN+U can choose the wrong magnetic order, or give one to a crystal that really has none.", "With a U, an order of the d orbitals can distort a crystal far more than it really does."], "caution": "Some of these results are doubtful; see the notes after them.", "values": {"refractive_index_at_long_wavelengths": 1.89, "electronic_permittivity": 3.56, "refractive_index_at_589_nm": 2.31, "refractive_index_at_589_nm_by_polarisation": {"at 10° from a": 2.01, "at 25° from c": 2.23, "at 38° from b": 2.64}, "birefringence_at_long_wavelengths": 0.201, "birefringence_at_589_nm": 0.629, "abbe_number": null, "onset_of_direct_absorption_at_1_per_μm_eV": 2.09, "onset_above_band_gap_eV": 0.1, "onset_of_direct_absorption_at_10_per_μm_eV": 2.62, "direct_absorption_at_589_nm_per_μm": 1.3, "efficiency_of_an_ideal_solar_cell_0.5_μm_thick_by_direct_absorption_percent": 19.8}, "structure": {"cell": {"a": 7.335, "b": 7.494, "c": 7.534, "alpha": 63.75, "beta": 60.94, "gamma": 60.84}, "sites": [["Cs", "2i", 0.1074, 0.6267, 0.6264], ["Co", "1a", 0, 0, 0], ["Pd", "1d", 0.5, 0, 0], ["Pd", "1e", 0.5, 0.5, 0], ["Pd", "1f", 0.5, 0, 0.5], ["F", "2i", 0.1526, 0.0865, 0.0833], ["F", "2i", 0.1866, 0.6888, 0.0769], ["F", "2i", 0.1902, 0.0734, 0.6889], ["F", "2i", 0.4084, 0.9288, 0.338], ["F", "2i", 0.4116, 0.3248, 0.3245], ["F", "2i", 0.4123, 0.3395, 0.9242]], "relaxed_in": "r²SCAN+U (U = 2.3 eV on Co)", "starting_structure": "a calculated one from the Alexandria database"}, "ground_state": {"method": "r²SCAN+U", "program": "dft", "energy_above_hull_meV_per_atom": 20, "magnetic_order": "ferrimagnetic"}, "notes_on_the_results": {"notes": ["Every transition is moved up by 1.23 eV, which makes the least direct gap 2.03 eV, as in HSE06. The band gap in HSE06 is 1.99 eV, and without a phonon or the flip of a spin nothing is absorbed between the two.", "The transition across r²SCAN+U's least direct gap, at the zone-boundary point k = (0, 0.5, 0), is forbidden or nearly so: its Kane energy 2|p|²/m is under 0.01 eV. The first transition at that point whose mean Kane energy is 1 eV or more lies 0.77 eV higher.", "Some polarisation reaches 1 per μm at 2.08 eV, and at 2.25 eV all of them do, a spread of 0.17 eV. The first polarisation lies at 54° from b and the last at 14° from a, 88° apart.", "Up to 9 eV, the mean ε₂, smoothed by 0.1 eV, has peaks of 5.6 at 2.8 eV, 1.7 at 6.6 eV and 2.0 at 7.5 eV.", "Light of 589 nm lies above the direct gap, so the index there is the real part of a complex one, which we haven't tested and which can change fast with the wavelength. The mean index rises by 0.5104 from 656 to 486 nm, for an Abbe number of 2.6, which doesn't count, since the crystal absorbs at or near those wavelengths.", "Sunlight (AM1.5G) offers 14.8 mA/cm² above the band gap of 1.99 eV, of which a film 500 nm thick on a mirror, with no reflection at its front, absorbs 12.7. With only the radiative loss of a perfect absorber with that gap, a film's efficiency would be 19.8%. That is as uncertain as the absorption near the edge.", "The shift exceeds the gap that it corrects, so the strength of the absorption near the edge is uncertain. Where that absorption is strong, the index is uncertain too, even at long wavelengths. In a magnet one shift for all transitions is crude, and those within an ion's own shell, which colour many such crystals, are missing.", "The remaining notes are on the crystal's structure and ground state.", "The crystal's relaxation began in space group R-3m with 18 atoms in the primitive cell, and didn't keep that symmetry.", "The crystal has moments on Pd, which has no U, and in our tests on such compounds the gap in r²SCAN+U was typically a third of HSE06's."]}, "run_times": {"this_property": ["HSE06 single point with band energies (18 atoms, 3×3×3 k-mesh, bands at 8 k-points, spin-polarised): 2.1 min on 16 vCPUs (Intel Xeon).", "r²SCAN+U single point with independent-particle optics (18 atoms, 144 k-points, 72-point k-mesh for the optics, 171 bands, k·p interpolation between the k-points, spin-polarised): 2.8 min on 16 vCPUs (Intel Xeon).", "r²SCAN+U single point with independent-particle optics (18 atoms, 144 k-points, 1 k-point for the optics, 45 empty bands, spin-polarised): 3.5 min on 16 vCPUs (Intel Xeon).", "Together these used 2.2 vCPU-hours."]}}